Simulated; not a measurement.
{"formula": "Ta2RuPtSn2", "space_group": "I-42d", "property": "point defect", "of": {"defect": "N on Sn's site"}, "method": {"name": "HSE06 supercell at one k-point, with the atoms held where r²SCAN left them after a search in PBEsol, and corrected for its size", "program": "VASP 6.6.1, with our DFT code for the band gap and the permittivities, and pydefect 0.10.1 for the correction"}, "notes": ["Charges from +1 to −3 were calculated, in a supercell of 60 atoms whose images lie 11.6 Å apart. There, at one mean-value k-point, away from Γ, VASP relaxed 21 defect structures with PBEsol, and then, with r²SCAN, the best at each charge that the defect held. A relaxation stops, often at its first step in the second functional, once it is predicted to gain under 4 meV more in the first or 8 meV in the second, and that gain is counted. One that runs out of steps may have up to 50 meV left. The size correction (after Kumagai and Oba) uses a static permittivity of 27 to 28 by axis.", "This method has missed carriers that trap themselves on low-spin Co in its oxides, so it may miss one on Pt and Ru here, and a level near a band edge may in truth be deeper.", "Only the nearest neighbours are listed, so longer bonds may be left out.", "The remaining notes are on the crystal's structure and ground state.", "In an intermetallic compound, boride, carbide or silicide of a transition metal, the gap in r²SCAN can be too wide as well as too narrow."], "caution": "Some of these results are doubtful; see the notes after them.", "structure": {"cell": {"a": 6.205, "c": 12.374}, "sites": [["Ta", "8d", 0.2424, 0.25, 0.125], ["Ru", "4a", 0, 0, 0], ["Pt", "4b", 0, 0, 0.5], ["Sn", "8d", 0.7547, 0.25, 0.125]], "relaxed_in": "r²SCAN", "starting_structure": "a calculated one from the Open Quantum Materials Database"}, "values": {"host_band_gap_eV": 1.44, "stable_charges": [1, 0, -1, -2, -3], "transition_levels": [{"charges": "+1/0", "above_valence_band_eV": null, "below_conduction_band_eV": null}, {"charges": "0/-1", "above_valence_band_eV": null, "below_conduction_band_eV": null}, {"charges": "-1/-2", "above_valence_band_eV": 0.85, "below_conduction_band_eV": 0.59}, {"charges": "-2/-3", "above_valence_band_eV": 1.01, "below_conduction_band_eV": 0.43}]}, "ground_state": {"method": "r²SCAN", "program": "our DFT code", "energy_above_hull_meV_per_atom": 0, "magnetic_order": "none"}, "notes_on_the_results": {"notes": ["VASP then ran HSE06 on five of the defect's structures and on the perfect cell, with the atoms held. Those are the states that were stable in r²SCAN or might become so, and the hybrid hasn't tested any other charge. The valence-band top is the perfect cell's highest level, moved by r²SCAN's step from its k-point to the true top, and the gap of 1.4 eV is HSE06's by our DFT code. These values leave out spin–orbit coupling, which narrows the ground state's gap by 0.05 eV.", "A carrier that is widely spread in r²SCAN isn't shown to be localised in the hybrid. In so small a cell its exchange with itself and the size correction then make its level too deep, so that isn't settled. In our tests such acceptors came out 0.15 to 0.35 eV deeper than measured.", "As the Fermi level rises through the gap, the defect's charge goes from +1 to 0, then −1, then −2, then −3. (+1/0) isn't settled, and came out 0.46 eV above the valence-band top and 0.99 eV below the conduction-band bottom. (0/−1) isn't settled, and came out 0.61 eV above the valence-band top and 0.84 eV below the conduction-band bottom. (−1/−2) lies 0.85 eV above the valence-band top and 0.59 eV below the conduction-band bottom. (−2/−3) lies 1.01 eV above the valence-band top and 0.43 eV below the conduction-band bottom.", "Counting from the valence-band top, the study from r²SCAN's energies, in the same gap, has (+1/0) at 0.24 eV; (0/−1) at 0.38 eV; (−1/−2) at 0.90 eV; (−2/−3) at 1.05 eV.", "At a charge of +1, it has 1 Ru at 2.00 Å and 2 Ta at 2.01 to 2.04 Å, where Sn had 2 Ru at 2.67 Å, 2 Pt at 2.70 Å and 6 Ta at 3.03 to 3.18 Å (of which 4 Ta are now 3.47 to 4.70 Å away, 1 Ru is now 3.13 Å away and 2 Pt are now 3.20 to 4.34 Å away), and lies 1.9 Å off the site. At a charge of 0, with one unpaired electron and 36% of the atoms' spin on three Ta and one Ru, it has 2 Ta at 2.01 Å and 1 Ru at 2.01 Å, where Sn had 2 Ru at 2.67 Å, 2 Pt at 2.70 Å and 6 Ta at 3.03 to 3.18 Å (of which 4 Ta are now 3.44 to 4.64 Å away, 1 Ru is now 3.12 Å away and 2 Pt are now 3.18 to 4.34 Å away), and lies 1.9 Å off the site. At a charge of −1, it has 2 Ta at 2.00 Å and 1 Ru at 2.04 Å, where Sn had 2 Ru at 2.67 Å, 2 Pt at 2.70 Å and 6 Ta at 3.03 to 3.18 Å (of which 4 Ta are now 3.39 to 4.58 Å away, 1 Ru is now 3.07 Å away and 2 Pt are now 3.16 to 4.32 Å away), and lies 1.8 Å off the site. At a charge of −2, with one unpaired electron and 45% of the atoms' spin on three Ta, it has 2 Ta at 1.98 to 2.01 Å and 1 Ru at 2.04 Å, where Sn had 2 Ru at 2.67 Å, 2 Pt at 2.70 Å and 6 Ta at 3.03 to 3.18 Å (of which 4 Ta are now 3.32 to 4.56 Å away, 1 Ru is now 3.10 Å away and 2 Pt are now 3.18 to 4.30 Å away), and lies 1.8 Å off the site. At a charge of −3, it has 3 Ta at 1.96 to 3.23 Å and 1 Ru at 2.06 Å, where Sn had 2 Ru at 2.67 Å, 2 Pt at 2.70 Å and 6 Ta at 3.03 to 3.18 Å (of which 3 Ta are now 3.87 to 4.53 Å away, 1 Ru is now 3.11 Å away and 2 Pt are now 3.19 to 4.28 Å away), and lies 1.8 Å off the site.", "The charge −2 is stable by only 0.08 eV, which is within this method's error, so it may not be stable at all."], "on_the_method": {"known_error": "Twenty donors' levels were 0.13 eV from measured ones on average, but the eight deeper than 0.1 eV were 0.3 off and the worst 1.2."}}, "run_times": {"this_property": ["Our DFT code, r²SCAN single point (12 atoms, 36 k-points): 12 s on 4 vCPUs (Intel Xeon).", "Our DFT code, HSE06 single point with band energies (12 atoms, 75 k-points, bands at 4 k-points): 81 s on 16 vCPUs (AMD EPYC).", "Our DFT code, r²SCAN single point with band energies (12 atoms, 75 k-points, bands at 4 k-points): 10 s on 4 vCPUs (Intel Xeon).", "Our DFT code, r²SCAN DFPT Γ-point phonons, permittivity and Born charges with their ground state (12 atoms, 5×5×5 k-mesh, further k-points of its own for the field's response): 80 s on 16 vCPUs (AMD EPYC).", "pydefect, finite-size charge corrections, 28 runs: 2 to 3 s each on 4 vCPUs (AMD EPYC), summing to 62 s.", "Its runs, timed or not, include those on the perfect crystal, and the semilocal search for the defect's structures."]}}